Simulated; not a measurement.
{"formula": "NaBiCd2F8", "space_group": "I4/mmm", "property": "effective masses", "method": {"name": "r²SCAN without spin–orbit coupling or phonons, as the bare bands' conductivity masses, averaged over each edge's carriers at 300 K", "program": "The DFT code and BoltzTraP2 26.3.1"}, "notes": ["A carrier's mass is the harmonic mean over directions.", "The distance to the next band is the least at one k-point, among the states within 0.1 eV of the edge.", "Spin–orbit coupling on its heavy atoms can change the masses markedly.", "Coordinates of k are in the reciprocal axes of the conventional cell.", "The remaining notes are on the crystal's structure and ground state.", "Without spin–orbit coupling, the gap in r²SCAN of a compound of Pb, Bi or Po can be far wider than the real one, as it is in PbTe and Bi₂Te₃.", "With spin–orbit coupling a gap in r²SCAN is usually too narrow, so it needn't be nearer the real one than the gap without."], "caution": "Some of these results are doubtful; see the notes after them.", "values": {"electron_mass_mₑ": 0.87, "electron_masses_by_direction_mₑ": {"in the ab plane": 0.65, "along c": 3.0}, "electron_density_of_states_mass_mₑ": 1.0, "effective_density_of_conduction_states_at_300_K_per_cm3": 2.5e+19, "conduction_bottom_at": "zone-boundary point k = (0, 0, 1)", "distance_to_the_next_conduction_band_eV": 1.75, "hole_mass_mₑ": 3.9, "hole_masses_by_direction_mₑ": {"in the ab plane": 2.7, "along c": 33}, "hole_density_of_states_mass_mₑ": 6.3, "effective_density_of_valence_states_at_300_K_per_cm3": 4e+20, "valence_top_at": "zone-boundary point k = (0.5, 0.5, 0.5)", "distance_to_the_next_valence_band_eV": 1.14}, "structure": {"cell": {"a": 5.447, "c": 10.947}, "sites": [["Na", "2a", 0, 0, 0], ["Bi", "2b", 0, 0, 0.5], ["Cd", "4d", 0, 0.5, 0.25], ["F", "16m", 0.2464, 0.2464, 0.3723]], "relaxed_in": "r²SCAN", "starting_structure": "a calculated one, made by putting other elements into a structure from the Materials Project or the Crystallography Open Database and relaxing it with the learned potential PET-OMat"}, "ground_state": {"method": "r²SCAN", "program": "dft", "energy_above_hull_meV_per_atom": 4, "magnetic_order": "none"}, "notes_on_the_results": {"on_the_method": {"known_error": "We have no test on bands as narrow as its holes', whose masses depend strongly on the functional, and whose real carriers often hop as small polarons."}}, "run_times": {"this_property": ["r²SCAN single point with band energies, 2 runs (12 atoms, 75 k-points): 16 s (bands at 46 k-points) and 18 s (bands at 72 k-points) on 4 vCPUs (Intel Xeon).", "r²SCAN single point with band energies, 3 runs (12 atoms, 75 k-points): from 7 s (bands at 237 k-points) to 11 s (bands at 320 k-points) on 16 vCPUs (AMD EPYC), summing to 27 s.", "BoltzTraP2, band interpolation and Boltzmann transport (12 atoms, 2 bands, 315 irreducible k-points): 5 s on 4 vCPUs (AMD EPYC).", "Together these used 9.8 vCPU-minutes."]}}